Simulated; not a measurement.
{"formula": "TlSnS3", "space_group": "P-1", "property": "refractive index and optical absorption", "method": {"name": "r²SCAN+rVV10 by independent particles, moved to HSE06's gap, without excitons, local fields, phonons or spin–orbit coupling", "program": "dft", "known_error": "In our tests on 54 crystals with direct gaps over 1.2 eV, it missed the refractive index measured below the gap by 3% on average, while Abbe numbers were about a quarter too high, and absorption near the edge was often only half the measured."}, "notes": ["Local fields, which are strong in a molecule or a molecular ion, would lower the index most along its bonds, and can halve the birefringence. If p, d or f levels of Tl form a band edge, spin–orbit coupling mixes them, which can brighten a weak or forbidden transition, though not one that parity forbids, and can shrink the spread between polarisations.", "The onsets share the error of HSE06's gap. In our tests on 150 semiconductors to which it gave 1 to 4 eV, HSE06 missed the measured gap by 0.3 eV on average, and was up to about 1 eV too narrow in ionic ones.", "Coordinates of k are in the reciprocal axes of the conventional cell.", "The remaining notes are on the crystal's structure and ground state.", "The gap in r²SCAN+rVV10 is typically 20 to 30% too narrow, by our tests."], "structure": {"cell": {"a": 6.608, "b": 6.258, "c": 7.993, "alpha": 115.37, "beta": 95.74, "gamma": 113.25}, "sites": [["Tl", "2i", 0.101, 0.1679, 0.3563], ["Sn", "2i", 0.3065, 0.613, 0.0809], ["S", "2i", 0.0304, 0.4775, 0.7807], ["S", "2i", 0.3513, 0.231, 0.0454], ["S", "2i", 0.4304, -0.0421, 0.6006]], "relaxed_in": "r²SCAN+rVV10", "starting_structure": "a calculated one, made by putting other elements into a structure from the Materials Project or the Crystallography Open Database and relaxing it with the learned potential PET-OMat"}, "values": {"refractive_index_at_long_wavelengths": 2.63, "electronic_permittivity": 6.94, "refractive_index_at_589_nm": 2.9, "refractive_index_at_589_nm_by_polarisation": {"at 3° from b": 2.67, "perpendicular to the bc plane": 2.9, "at 23° from c": 3.11}, "birefringence_at_long_wavelengths": 0.326, "birefringence_at_589_nm": 0.449, "abbe_number": null, "onset_of_direct_absorption_at_1_per_μm_eV": 2.35, "onset_above_band_gap_eV": 0.34, "onset_of_direct_absorption_at_10_per_μm_eV": 2.92, "direct_absorption_at_589_nm_per_μm": 0, "efficiency_of_an_ideal_solar_cell_0.5_μm_thick_by_direct_absorption_percent": 12.6}, "ground_state": {"method": "r²SCAN+rVV10", "program": "dft", "energy_above_hull_meV_per_atom": 30, "magnetic_order": "none"}, "notes_on_the_results": {"notes": ["Every transition is moved up by 0.61 eV, which makes the least direct gap 2.30 eV, as in HSE06. The band gap in HSE06 is 2.01 eV, and without phonons nothing is absorbed between the two.", "The transition across r²SCAN+rVV10's least direct gap, at a point near k = (0.02, −0.33, 0.22), is weak: its Kane energy 2|p|²/m is 0.07 eV, as a mean over polarisations. The first transition at that point whose mean Kane energy is 1 eV or more lies 1.44 eV higher.", "Some polarisation reaches 1 per μm at 2.33 eV, and at 2.44 eV all of them do, a spread of 0.11 eV. The first polarisation lies at 38° from a and the last at 50° from b, 89° apart.", "Up to 9 eV, the mean ε₂, smoothed by 0.1 eV, has a peak of 11 at 5.9 eV.", "The mean index rises by 0.2494 from 656 to 486 nm, for an Abbe number of 7.6, which doesn't count, since the crystal absorbs at or near those wavelengths.", "Sunlight (AM1.5G) offers 14.4 mA/cm² above the band gap of 2.01 eV, of which a film 500 nm thick on a mirror, with no reflection at its front, absorbs 8.1 by direct transitions. With only the radiative loss of a perfect absorber with that gap, a film's efficiency would be 12.6%."]}, "run_times": {"this_property": ["HSE06 single point with band energies (10 atoms, 60 k-points, bands at 11 k-points): 17 s on 16 vCPUs (AMD EPYC).", "r²SCAN+rVV10 single point with independent-particle optics (10 atoms, 80 k-points, 93 bands, k·p interpolation between the k-points): 31 s on 16 vCPUs (Intel Xeon).", "r²SCAN+rVV10 single point with independent-particle optics (10 atoms, 80 k-points, 1 k-point for the optics, 19 empty bands): 11 s on 16 vCPUs (Intel Xeon).", "Together these used 16 vCPU-minutes."]}}